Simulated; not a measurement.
{"formula": "C10H10Cl6CoN2", "space_group": "P-1", "property": "electric field gradients and quadrupole couplings", "method": {"name": "r²SCAN+rVV10", "program": "dft", "known_error": "In our tests on 74 crystals, none a known magnet or with a U, 83 quadrupole couplings lay typically 10% from the measured ones, but small ones can be far off, and in four salts with nearly degenerate d orbitals Fe's Mössbauer splittings were mostly 1.6 to 3 times too large."}, "notes": ["The gradients are for atoms at rest. Vzz is the tensor's principal value of largest size. A coupling is the size of eQVzz/h, for the isotope's tabulated quadrupole moment Q (Stone, IAEA, INDC(NDS)-0833, 2021). A site's number counts its element's sites in the structure's order.", "The gradients are those of the magnetic state, whose order, uneven filling of the orbitals or slight distortion can give a site a gradient or an asymmetry that the structure's symmetry forbids. Where it makes a site's atoms differ, the largest is given. An NQR line leaves out the hyperfine field of that order, which would split it.", "Our tests had no ²H, and no ¹⁴N in a molecule. Where water or a CH₃, NH₃ or NH₄ group turns, a measured coupling is an average, and can be far smaller.", "The remaining notes are on the crystal's structure and ground state.", "Without a U, the gap in r²SCAN+rVV10 of a compound with moments on an open d shell can be several times too narrow.", "r²SCAN+rVV10 can choose the wrong magnetic order, or give one to a crystal that really has none."], "caution": "Some of these results are doubtful; see the notes after them.", "structure": {"cell": {"a": 6.677, "b": 8.076, "c": 14.606, "alpha": 91.11, "beta": 93.08, "gamma": 99.84}, "sites": [["N", "2i", 0.094, 0.1144, 0.392], ["N", "2i", 0.2441, 0.524, 0.861], ["H", "2i", 0.0462, 0.5436, 0.0926], ["H", "2i", 0.1275, 0.6222, 0.4336], ["H", "2i", 0.1441, 0.8641, 0.7008], ["H", "2i", 0.1511, 0.0392, 0.346], ["H", "2i", 0.1926, 0.2651, 0.606], ["H", "2i", 0.214, 0.9838, 0.908], ["H", "2i", 0.252, 0.3998, 0.8488], ["H", "2i", 0.3306, 0.0952, 0.4858], ["H", "2i", 0.4699, 0.4043, 0.1869], ["H", "2i", 0.5189, 0.9047, 0.8406], ["Co", "2i", 0.2863, 0.7434, 0.2406], ["C", "2i", 0.0621, 0.6955, 0.4836], ["C", "2i", 0.0631, 0.7266, 0.9142], ["C", "2i", 0.0763, 0.8278, 0.633], ["C", "2i", 0.0746, 0.5603, 0.8957], ["C", "2i", 0.1159, 0.2428, 0.5386], ["C", "2i", 0.1556, 0.7285, 0.5709], ["C", "2i", 0.1938, 0.1481, 0.4742], ["C", "2i", 0.2228, 0.853, 0.8947], ["C", "2i", 0.393, 0.8086, 0.8569], ["C", "2i", 0.4022, 0.641, 0.8412], ["Cl", "2i", 0.0098, 0.156, 0.7803], ["Cl", "2i", 0.1515, 0.2282, 0.0383], ["Cl", "2i", 0.2208, 0.4792, 0.2922], ["Cl", "2i", 0.366, 0.644, 0.6042], ["Cl", "2i", 0.4362, 0.7367, 0.1065], ["Cl", "2i", 0.467, 0.9164, 0.3495]], "relaxed_in": "r²SCAN+rVV10", "starting_structure": "a measured one from the Crystallography Open Database"}, "values": {"sites": {"N1": {"Vzz_1e21_V_per_m2": 1.83, "asymmetry": 0.45, "isotope": "14N", "quadrupole_coupling_size_MHz": 0.902, "highest_NQR_line_MHz": 0.778}, "N2": {"Vzz_1e21_V_per_m2": 1.82, "asymmetry": 0.45, "isotope": "14N", "quadrupole_coupling_size_MHz": 0.899, "highest_NQR_line_MHz": 0.776}, "H1": {"Vzz_1e21_V_per_m2": 2.7, "asymmetry": 0.07, "isotope": "2H", "quadrupole_coupling_size_MHz": 0.186, "highest_NQR_line_MHz": 0.143}, "H2": {"Vzz_1e21_V_per_m2": 2.63, "asymmetry": 0.04, "isotope": "2H", "quadrupole_coupling_size_MHz": 0.182, "highest_NQR_line_MHz": 0.138}, "H3": {"Vzz_1e21_V_per_m2": 2.81, "asymmetry": 0.08, "isotope": "2H", "quadrupole_coupling_size_MHz": 0.194, "highest_NQR_line_MHz": 0.15}, "H4": {"Vzz_1e21_V_per_m2": 2.94, "asymmetry": 0.11, "isotope": "2H", "quadrupole_coupling_size_MHz": 0.203, "highest_NQR_line_MHz": 0.158}, "H5": {"Vzz_1e21_V_per_m2": 2.8, "asymmetry": 0.05, "isotope": "2H", "quadrupole_coupling_size_MHz": 0.194, "highest_NQR_line_MHz": 0.147}, "H6": {"Vzz_1e21_V_per_m2": 2.79, "asymmetry": 0.04, "isotope": "2H", "quadrupole_coupling_size_MHz": 0.193, "highest_NQR_line_MHz": 0.146}, "H7": {"Vzz_1e21_V_per_m2": 2.97, "asymmetry": 0.15, "isotope": "2H", "quadrupole_coupling_size_MHz": 0.205, "highest_NQR_line_MHz": 0.162}, "H8": {"Vzz_1e21_V_per_m2": 2.77, "asymmetry": 0.05, "isotope": "2H", "quadrupole_coupling_size_MHz": 0.191, "highest_NQR_line_MHz": 0.146}, "H9": {"Vzz_1e21_V_per_m2": 2.64, "asymmetry": 0.09, "isotope": "2H", "quadrupole_coupling_size_MHz": 0.182, "highest_NQR_line_MHz": 0.141}, "H10": {"Vzz_1e21_V_per_m2": 2.83, "asymmetry": 0.05, "isotope": "2H", "quadrupole_coupling_size_MHz": 0.195, "highest_NQR_line_MHz": 0.149}, "Co": {"Vzz_1e21_V_per_m2": 1.02, "asymmetry": 0.9, "isotope": "59Co", "quadrupole_coupling_size_MHz": 10.4, "highest_NQR_line_MHz": 2.03}, "C1": {"Vzz_1e21_V_per_m2": 4.12, "asymmetry": 0.27}, "C2": {"Vzz_1e21_V_per_m2": -3.09, "asymmetry": 0.5}, "C3": {"Vzz_1e21_V_per_m2": -3.11, "asymmetry": 0.74}, "C4": {"Vzz_1e21_V_per_m2": -2.97, "asymmetry": 0.69}, "C5": {"Vzz_1e21_V_per_m2": 3.3, "asymmetry": 0.25}, "C6": {"Vzz_1e21_V_per_m2": -3.05, "asymmetry": 0.39}, "C7": {"Vzz_1e21_V_per_m2": -3.58, "asymmetry": 0.66}, "C8": {"Vzz_1e21_V_per_m2": 4.14, "asymmetry": 0.27}, "C9": {"Vzz_1e21_V_per_m2": 3.2, "asymmetry": 0.22}, "C10": {"Vzz_1e21_V_per_m2": -3.74, "asymmetry": 0.71}, "Cl1": {"Vzz_1e21_V_per_m2": 7.54, "asymmetry": 0.44, "Vzz_axis": "towards a neighbouring Co", "isotope": "35Cl", "quadrupole_coupling_size_MHz": 14.9, "highest_NQR_line_MHz": 7.69}, "Cl2": {"Vzz_1e21_V_per_m2": 36.8, "asymmetry": 0.14, "Vzz_axis": "towards a neighbouring C", "isotope": "35Cl", "quadrupole_coupling_size_MHz": 72.7, "highest_NQR_line_MHz": 36.5}, "Cl3": {"Vzz_1e21_V_per_m2": 8.2, "asymmetry": 0.08, "Vzz_axis": "towards a neighbouring Co", "isotope": "35Cl", "quadrupole_coupling_size_MHz": 16.2, "highest_NQR_line_MHz": 8.11}, "Cl4": {"Vzz_1e21_V_per_m2": 37.1, "asymmetry": 0.15, "Vzz_axis": "towards a neighbouring C", "isotope": "35Cl", "quadrupole_coupling_size_MHz": 73.3, "highest_NQR_line_MHz": 36.8}, "Cl5": {"Vzz_1e21_V_per_m2": 8.73, "asymmetry": 0.1, "Vzz_axis": "towards a neighbouring Co", "isotope": "35Cl", "quadrupole_coupling_size_MHz": 17.3, "highest_NQR_line_MHz": 8.64}, "Cl6": {"Vzz_1e21_V_per_m2": 8.22, "asymmetry": 0.15, "Vzz_axis": "towards a neighbouring Co", "isotope": "35Cl", "quadrupole_coupling_size_MHz": 16.2, "highest_NQR_line_MHz": 8.14}}}, "ground_state": {"method": "r²SCAN+rVV10", "program": "dft", "energy_above_hull_meV_per_atom": 207, "magnetic_order": "ferromagnetic", "kind_of_order_is_decided_in_this_method": false}, "notes_on_the_results": {"notes": ["By Löwdin's projections, Cl2's p orbital along the axis of Vzz holds 1.24 electrons, and the two across it 1.93 each on average; Cl4's p orbital along the axis of Vzz holds 1.23 electrons, and the two across it 1.92 each on average; Cl5's p orbital along the axis of Vzz holds 1.80 electrons, and the two across it 1.94 each on average. These counts move charge from anions to cations, so they compare only between sites with like neighbours, and to about 0.03 electron. In our tests such counts followed large changes of a gradient, but not always those of about 10%.", "Where the asymmetry is near 1, Vzz's sign and axis say little.", "The remaining notes are on the crystal's structure and ground state.", "The magnetic order is undecided, since the lowest states are too close to rank with confidence."]}, "run_times": {"this_property": ["r²SCAN+rVV10 single point with electric field gradients (58 atoms, 60 k-points, spin-polarised): 3.0 min on 16 vCPUs (Intel Xeon).", "r²SCAN+rVV10 single point (58 atoms, 60 k-points, spin-polarised): 3.6 min on 16 vCPUs (Intel Xeon).", "Together these used 1.8 vCPU-hours."]}}